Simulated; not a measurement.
{"formula": "Tb3FeGaS7", "space_group": "P6_3", "property": "electric field gradients and quadrupole couplings", "method": {"name": "r²SCAN", "program": "our DFT code", "known_error": "In our tests on 74 crystals, none a known magnet or with a U, 83 quadrupole couplings lay typically 10% from the measured ones, but small ones can be far off, and in four salts with nearly degenerate d orbitals Fe's Mössbauer splittings were mostly 1.6 to 3 times too large."}, "notes": ["The gradients are for atoms at rest. Vzz is the tensor's principal value of largest size. A coupling is the size of eQVzz/h, for the isotope's tabulated quadrupole moment Q (Stone, IAEA, INDC(NDS)-0833, 2021). A site's number counts its element's sites in the structure's order.", "Any hyperfine field from the 4f moments of Tb is left out.", "The remaining notes are on the crystal's structure and ground state.", "Tb is calculated as trivalent, with its 4f electrons held in the core, so their moment and levels are left out. Its PAW file is pslibrary's, regenerated with an added f projector that was set by agreement with VASP.", "r²SCAN can choose the wrong magnetic order, or give one to a crystal that really has none."], "caution": "The crystal's structure or ground state is in some doubt; see the notes after the results.", "values": {"sites": {"Tb": {"Vzz_1e21_V_per_m2": null}, "Fe": {"Vzz_1e21_V_per_m2": 15.4, "asymmetry": 0.09}, "Ga": {"Vzz_1e21_V_per_m2": -0.36, "asymmetry": 0.56, "Vzz_axis": "towards a neighbouring S", "isotope": "69Ga", "quadrupole_coupling_size_MHz": 1.47, "highest_NQR_line_MHz": 0.775}, "S1": {"Vzz_1e21_V_per_m2": 8.02, "asymmetry": 0.01, "isotope": "33S", "quadrupole_coupling_size_MHz": 13.5, "highest_NQR_line_MHz": 6.73}, "S2": {"Vzz_1e21_V_per_m2": 6.24, "asymmetry": 0.14, "isotope": "33S", "quadrupole_coupling_size_MHz": 10.5, "highest_NQR_line_MHz": 5.25}, "S3": {"Vzz_1e21_V_per_m2": -3.54, "asymmetry": 0.56, "isotope": "33S", "quadrupole_coupling_size_MHz": 5.94, "highest_NQR_line_MHz": 3.12}}}, "structure": {"cell": {"a": 9.642, "c": 6.147}, "sites": [["Tb", "6c", 0.1547, 0.3772, 0], ["Fe", "2a", 0, 0, 0.3263], ["Ga", "2b", "1/3", "2/3", 0.4248], ["S", "2b", "1/3", "2/3", 0.7899], ["S", "6c", 0.0891, 0.5685, 0.2682], ["S", "6c", 0.1022, 0.2375, 0.5858]], "relaxed_in": "r²SCAN", "starting_structure": "a measured one from the Crystallography Open Database"}, "ground_state": {"method": "r²SCAN", "program": "our DFT code", "energy_above_hull_meV_per_atom": 12, "magnetic_order_without_4f_moments": "antiferromagnetic", "kind_of_order_is_decided_in_this_method": false}, "notes_on_the_results": {"notes": ["In 10²¹ V/m², Vzz comes out as −11.9 (asymmetry 0.19) at Tb. That isn't given as a value, since the 4f electrons are frozen as a round shell, which leaves out their own gradient.", "By Löwdin's projections, Ga's p orbital along the axis of Vzz holds 0.60 electrons, and the two across it 0.58 each on average. These counts move charge from anions to cations, so they compare only between sites with like neighbours, and to about 0.03 electron. In our tests an imbalance of under 0.2 electron followed the gradient poorly.", "The gradients are those of the magnetic state, whose order, uneven filling of the orbitals or slight distortion can give a site a gradient or an asymmetry that the structure's symmetry forbids. Where it makes a site's atoms differ, the largest is given. Vzz runs from −11.9 to −10.7 at Tb and from −3.54 to −2.11 at S3. An NQR line leaves out the hyperfine field of that order, which would split it.", "The remaining notes are on the crystal's structure and ground state.", "The magnetic order is undecided, since the states that were compared may fill their orbitals differently.", "A distortion to a lower symmetry strains the crystal by up to 0.5% and shifts atoms by up to 0.04 Å, which is averaged out in the structure that is given.", "Without a U, the gap in r²SCAN of a compound with moments on an open d shell can be several times too narrow."]}, "run_times": {"this_property": ["Our DFT code, r²SCAN single point with electric field gradients (48 atoms, 40 k-points, spin-polarised): 4.4 min on 16 vCPUs (AMD EPYC).", "Our DFT code, r²SCAN single point (48 atoms, 40 k-points, spin-polarised): 6.9 min on 16 vCPUs (AMD EPYC).", "Together these used 3.0 vCPU-hours."]}}